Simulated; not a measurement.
{"formula": "ScCoNiZn", "space_group": "F-43m", "property": "orbital make-up of the electronic states", "method": {"name": "r²SCAN, with Löwdin's projections of the states", "program": "our DFT code", "known_error": "In our tests on 61 crystals, our DFT code and VASP agreed within 0.05 eV on a centre and 1 point on a share nine times in ten, but another choice of orbitals often changes a share by 10 to 60% of itself, and typically moves a centre by 0.1 eV, or by 0.3 for an early metal's d and 0.7 for a metal's p."}, "notes": ["Our DFT code projects the states on free atoms' orbitals, made orthogonal by Löwdin's method, and our own script averages over energy, so counts and shares are approximate.", "A shell's centre is the mean energy of the middle 80% of its filled states, over all its element's atoms, and its marks are the means around their 10% and 90% points. Its count includes its share of the bonds, so a formally empty shell has one too.", "In our tests against measurement (in arXiv:1505.05245 and arXiv:2007.11150), r²SCAN put the d states of Zn and Cd 1.6 to 3.2 eV too high.", "Energies are from the Fermi level, and states are counted down to −12 eV, or −17 for Sc 3d and Zn 3d. A shell may have gaps between its marks, so its centre is a mean and needn't be a level. Weight in a distant band can pull a mark far out, and the centre too.", "Densities of states are of both spins, and are converged to about 5%, except beside narrow peaks and in dips. Those at the Fermi level are averaged over about 0.1 eV, so beside a steep edge they take in its tail.", "The rest of the states lies in shells that aren't named, such as most elements' outer s, or in no orbital, as between the atoms. Most metals' empty p shells aren't projected on, so their neighbours' counts and shares take in part of that weight.", "The d shell of Sc is wide enough to take in part of the neighbours' states, so its weight in the filled states and at the Fermi level can be too high.", "The remaining notes are on the crystal's structure and ground state.", "r²SCAN puts the magnetic metals Cr, Fe and Co too low in energy beside many of their compounds, so one that has been made can seem unstable, most of all where that element is among its competing phases.", "r²SCAN can give a metal moments that are too large, or that the real one lacks, and can choose the wrong order."], "caution": "The crystal's structure or ground state is in some doubt; see the notes after the results.", "values": {"filled_shells": {"Sc 3d": {"electrons_per_atom": 2.2, "centre_eV": -2.06, "lower_mark_eV": -4.8, "upper_mark_eV": -0.4}, "Co 3d": {"electrons_per_atom": 8.0, "centre_eV": -1.57, "lower_mark_eV": -3.0, "upper_mark_eV": -0.6}, "Ni 3d": {"electrons_per_atom": 8.9, "centre_eV": -1.87, "lower_mark_eV": -2.9, "upper_mark_eV": -1.0}, "Zn 3d": {"electrons_per_atom": 9.9, "centre_eV": -6.94, "lower_mark_eV": -7.1, "upper_mark_eV": -6.8}}, "states_at_the_fermi_level_per_eV_per_atom": 0.32, "mean_states_per_eV_per_atom_in_ranges_from_the_fermi_level": {"−1.5 to 0 eV": 1.38, "−0.3 to 0 eV": 0.47, "0 to 0.3 eV": 0.35, "0 to 1.5 eV": 0.48}, "shares_at_the_fermi_level_percent": {"Sc 3d": 26, "Co 3d": 19, "Ni 3d": 16, "Zn 3d": 1, "the rest": 38}, "states_at_the_fermi_level_per_eV_per_atom_of_its_element": {"Sc 3d": 0.34, "Co 3d": 0.25, "Ni 3d": 0.2, "Zn 3d": 0.009}}, "structure": {"cell": {"a": 5.986}, "sites": [["Sc", "4a", 0, 0, 0], ["Co", "4c", 0.25, 0.25, 0.25], ["Ni", "4d", 0.75, 0.75, 0.75], ["Zn", "4b", 0.5, 0.5, 0.5]], "relaxed_in": "r²SCAN", "starting_structure": "a calculated one from the Open Quantum Materials Database"}, "ground_state": {"method": "r²SCAN", "program": "our DFT code", "energy_above_hull_meV_per_atom": 82, "magnetic_order": "antiferromagnetic"}, "notes_on_the_results": {"notes": ["Within 1.5 eV of the Fermi level the density of states, per eV and atom and averaged over about 0.1 eV, is highest (2.90) at the lower end of that range. Within 1.5 eV of the Fermi level it is lowest (0.32) at +0.05 eV.", "The remaining notes are on the crystal's structure and ground state.", "In its magnetic order, a distortion strains the crystal by up to 1.8%, which is averaged out in the structure that is given."]}, "run_times": {"this_property": ["Our DFT code, r²SCAN single point with density of states (8 atoms, 384 k-points, 2,475-point k-mesh for the density of states, spin-polarised): 50 s on 16 vCPUs (AMD EPYC)."]}}